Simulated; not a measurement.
{"formula": "La2Pd9Al16", "space_group": "Immm", "property": "optical response and colour of a metal", "method": {"name": "r²SCAN", "program": "dft", "known_error": "In our tests on 21 metals, its reflectance near 633 nm missed the measured one by 4 percentage points in the median, but by 19 to 28 in copper, TiN and AuAl₂, and in an earlier test by 38 in VN."}, "notes": ["The spectrum is that of independent particles, without local fields or spin–orbit coupling. The free electrons' damping isn't calculated, but taken as 0.1 eV. The transitions between bands are smeared by 0.1 eV, and their lifetimes, which would smooth peaks and dips, are left out.", "A reflectance is a flat surface's at normal incidence, and the colour is that of its mirror reflection in daylight. They and ε are means over polarisations. The film is free-standing and has that mean ε, and the sunlight is AM1.5G. The sphere is far smaller than the wavelength, and a value for a range is a mean over photon energy.", "r²SCAN misplaces the f levels of La, so the transitions from or to them are unreliable.", "The lowest plasmon is taken as the first energy at which ε₁ rises through zero with an ε₂ under 2, or under 5 if that zero is sharp. The strongest peak of energy loss can lie far higher. Over 8 eV ε₁ often grazes zero, so the plasmon can be many eV wide, and another zero could have counted. Its energy hasn't been tested against measurement."], "structure": {"cell": {"a": 4.199, "b": 11.779, "c": 18.408}, "sites": [["La", "4i", 0, 0, 0.23], ["Pd", "2a", 0, 0, 0], ["Pd", "4h", 0, 0.2639, 0.5], ["Pd", "4j", 0.5, 0, 0.3785], ["Pd", "8l", 0, 0.3125, 0.3402], ["Al", "4g", 0, 0.3824, 0], ["Al", "4j", 0.5, 0, 0.0853], ["Al", "8l", 0, 0.1198, 0.3957], ["Al", "8l", 0, 0.1724, 0.0805], ["Al", "8l", 0, 0.3055, 0.2033]], "relaxed_in": "r²SCAN", "starting_structure": "a guess, made by putting other elements into another crystal's structure, and relaxing or resizing it with learned potentials"}, "values": {"unscreened_plasma_energy_of_free_electrons_eV": 4.28, "least_unscreened_plasma_energy_over_polarisations_eV": 2.61, "polarisation_of_plasmon_and_onset": "along a", "lowest_plasmon_eV": 15.53, "interband_onset_eV": null, "reflectance_percent": {"450 nm": 49, "550 nm": 52, "633 nm": 56, "650 nm": 57}, "permittivity_at_633_nm": {"ε1": -4.3, "ε2": 17}, "interband_ε2": {"0.5 eV": 74, "0.75 eV": 49, "1 eV": 34, "1.25 eV": 26, "1.5 eV": 21, "2 eV": 16, "3 eV": 13, "5 eV": 6.5}, "plasmonic_quality_−ε1/ε2_at_633_nm": 0.25, "colour_CIELAB": {"L*": 78, "a*": 2, "b*": 4, "C*": 4}, "sunlight_absorbed_by_an_opaque_piece_percent": 39, "daylight_through_a_10_nm_film_percent": 28, "width_of_hyperbolic_range_eV": 0.0, "absorption_of_a_small_sphere_in_water_um2_per_um3": {"400 to 700 nm": 18, "700 to 1350 nm": 5.4}, "mean_interband_ε2_from_800_to_2500_nm": 38}, "ground_state": {"method": "r²SCAN", "program": "dft", "energy_above_hull_meV_per_atom": 0, "magnetic_order": "none"}, "notes_on_the_results": {"notes": ["The free electrons' plasma energy is 4.28 eV (6.0 along a, 3.5 along b and 2.6 along c). The plasmon is given for light polarised along a, where the crystal conducts best. That polarisation's ε₁ first rises through zero at 2.31 eV, but with an ε₂ of 12 that is too damped to count as a plasmon. The lowest zero that is sharp, or has little loss, is the plasmon at 15.53 eV.", "For light polarised along a, the ε₂ of the transitions between bands is already over 1 at 0.3 eV, the lowest energy that is looked at, so no onset is given. A clear window, in which it stays under 1 just above the plasmon, is looked for only where the plasmon lies under 5 eV.", "At 633 nm, by axis, ε is −4.1 + 12i along a, −8.6 + 21i along b and −0.31 + 18i along c. Depending on the polarisation, it reflects 54% along a, 63% along b and 52% along c, a contrast of 11 points.", "The absorption of a small sphere of it in water has no strong, clear peak between 0.5 and 5 eV, but rises to 81 μm² per μm³ by 5 eV. The sphere's plasmon needs ε₁ near −3.5 and a small ε₂.", "From 2.32 eV to 3.31 eV, ε₁ is negative for one polarisation and positive for another, and that is the widest of several such stretches. But to count as hyperbolic it has to be larger in size than ε₂ in both, and no such range is 0.05 eV wide. Within that stretch it comes nearest at 3.16 eV, where ε is 1.6 + 14i along a, −2.6 + 11i along b and 0.92 + 14i along c."]}, "run_times": {"this_property": ["r²SCAN single point with independent-particle optics (27 atoms, 144 k-points, 323 bands, k·p interpolation between the k-points): 1.8 min on 16 vCPUs (AMD EPYC)."]}}